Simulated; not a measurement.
{"formula": "Na2CdSnS4", "space_group": "I-4", "property": "orbital make-up of the electronic states", "method": {"name": "r²SCAN+rVV10, with Löwdin's projections of the states", "program": "our DFT code", "known_error": "In our tests on 61 crystals, our DFT code and VASP agreed within 0.05 eV on a centre and 1 point on a share nine times in ten, but another choice of orbitals often changes a share by 10 to 60% of itself, and typically moves a centre by 0.1 eV, or by 0.3 for an early metal's d and 0.7 for a metal's p."}, "notes": ["Our DFT code projects the states on free atoms' orbitals, made orthogonal by Löwdin's method, and our own script averages over energy, so counts and shares are approximate.", "A shell's centre is the mean energy of the middle 80% of its filled states, over all its element's atoms, and its marks are the means around their 10% and 90% points. Its count includes its share of the bonds, so a formally empty shell has one too.", "In our tests against measurement (in arXiv:1505.05245 and arXiv:2007.11150), r²SCAN put the d states of Zn and Cd 1.6 to 3.2 eV too high.", "Energies are from the valence-band top, and states are counted down to −17 eV. A shell may have gaps between its marks, so its centre is a mean and needn't be a level. Weight in a distant band can pull a mark far out, and the centre too.", "The shares of the highest filled and the lowest empty state are means over any states that are degenerate with them. Those within 0.3 eV can differ, since a flatter band nearby can outweigh that state.", "These states are calculated without spin–orbit coupling, which would split Sn 5p.", "The remaining notes are on the crystal's structure and ground state.", "The gap in r²SCAN+rVV10 is typically 20 to 30% too narrow, by our tests."], "caution": "Some of these results are doubtful; see the notes after them.", "values": {"filled_shells": {"Cd 4d": {"electrons_per_atom": 10.0, "centre_eV": -7.28, "lower_mark_eV": -7.5, "upper_mark_eV": -6.8}, "Sn 5s": {"electrons_per_atom": 1.1, "centre_eV": -7.97, "lower_mark_eV": -12.6, "upper_mark_eV": -5.6}, "Sn 5p": {"electrons_per_atom": 2.0, "centre_eV": null, "lower_mark_eV": null, "upper_mark_eV": -2.0}, "S 3p": {"electrons_per_atom": 5.0, "centre_eV": -1.52, "lower_mark_eV": -4.0, "upper_mark_eV": -0.4}}, "shares_within_0.3_eV_of_the_valence_band_top_percent": {"S 3p": 95, "Cd 4d": 3, "the rest": 2}, "shares_within_0.3_eV_of_the_conduction_band_bottom_percent": {"S 3p": 28, "Sn 5s": 18, "the rest": 55}, "shares_of_the_highest_filled_state_percent": {"S 3p": 96, "Cd 4d": 2, "the rest": 1}, "shares_of_the_lowest_empty_state_percent": {"S 3p": 22, "Sn 5s": 16, "the rest": 63}}, "structure": {"cell": {"a": 6.538, "c": 9.685}, "sites": [["Na", "2a", 0, 0, 0], ["Na", "2c", 0, 0.5, 0.25], ["Cd", "2b", 0, 0, 0.5], ["Sn", "2d", 0, 0.5, 0.75], ["S", "8g", 0.2122, 0.2657, 0.6243]], "relaxed_in": "r²SCAN+rVV10", "starting_structure": "a calculated one from the Materials Project"}, "ground_state": {"method": "r²SCAN+rVV10", "program": "our DFT code", "energy_above_hull_meV_per_atom": 49, "magnetic_order": "none"}, "notes_on_the_results": {"notes": ["Part of Sn 5p lies far down, among the s bands, which pull its lower mark down to −11.7 eV, and can pull its centre too, which comes out at −5.25 eV, so neither is given as a value.", "The rest of the states lies in shells that aren't named, such as most elements' outer s, or in no orbital, as between the atoms. At the conduction-band bottom it is so large that the named shells are a poor description. Most metals' empty p shells aren't projected on, so their neighbours' counts and shares take in part of that weight.", "The remaining notes are on the crystal's structure and ground state.", "The crystal's relaxation began in space group C2 with 8 atoms in the primitive cell, and ended within 0.03 Å of the higher symmetry of space group I-4."]}, "run_times": {"this_property": ["Our DFT code, r²SCAN+rVV10 single point with density of states (8 atoms, 5×5×5 k-mesh, 12×12×12 k-mesh for the density of states): 42 s on 16 vCPUs (AMD EPYC)."]}}